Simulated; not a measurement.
{"formula": "La5B3O13", "space_group": "P6_3/m", "property": "magnetic ground state among collinear orders", "method": {"name": "r²SCAN", "program": "dft", "known_error": "On oxides and halides that come out as metals without a U in our tests, it told rightly whether a magnet has a net moment or is an antiferromagnet in 25 of 44, and gave moments to 32 of 38 that have no magnetic order. Its competing phases and elements may have used any of our builds. Put on one zero, their energies agreed within 0.13 meV per atom in nine of ten, but about one magnetic run in fifty ended in another state."}, "notes": ["The moments are spins alone, and a site's is that within a sphere whose radius is about 0.4 of its atom's shortest bond.", "A label such as O1 counts that element's sites, in the structure's order.", "r²SCAN can give a metal moments that are too large, or that the real one lacks, and can choose the wrong order."], "caution": "Some of these results are doubtful; see the notes after them.", "values": {"magnetic_order": "ferromagnetic", "kind_of_order_is_decided_in_this_method": false, "net_moment_μB_per_formula_unit": 2.0, "magnetisation_T": 0.087, "site_moments_μB": {"O1": 0.08, "O2": 0.09, "O3": 0.11, "O4": 0.14}, "spin_polarisation_at_fermi_level_percent": -100, "whole_band_gap_of_the_insulating_spin_eV": 5.59, "list_of_orders": [{"order": "parallel spins", "energy_meV_per_magnetic_atom": 0}, {"order": "no moments", "energy_meV_per_magnetic_atom": 12.6}]}, "structure": {"cell": {"a": 9.291, "c": 7.167}, "sites": [["La", "4f", "1/3", "2/3", 0.0036], ["La", "6h", 0.2563, 0.0229, 0.25], ["B", "6h", 0.0347, 0.6295, 0.25], ["O", "2a", 0, 0, 0.25], ["O", "6h", 0.1248, 0.5366, 0.25], ["O", "6h", 0.484, 0.3378, 0.25], ["O", "12i", 0.0852, 0.7369, 0.0819]], "relaxed_in": "r²SCAN", "starting_structure": "a calculated one from the Materials Project"}, "ground_state": {"method": "r²SCAN", "program": "dft", "energy_above_hull_meV_per_atom": 108}, "notes_on_the_results": {"notes": ["A rougher run with slight opposed spins ended close enough in energy to parallel spins that those may not be the lowest, so the kind of order isn't decided.", "By their coarse meshes of k-points, the list's energies can be several meV off.", "The polarisation is averaged over about 0.1 eV, and is negative since it favours the minority spin.", "This is the lowest state found from nine collinear starts. The list's distances and energies, per O, are from rougher runs with fewer k-points, on the structure relaxed from parallel spins. With the two compared states relaxed and with the full k-points, the best other state lies 11.8 meV per O higher. One rougher run, whose opposed spins are slight within the atomic spheres, ended 5.4 meV per O above parallel spins, and isn't counted among the other states. So parallel spins may lead by less or not at all.", "The ground state's Fermi level lies about 0.3 eV below a gap of about 5.1 eV, with 4 holes between them for every 42 atoms. It is a half-metal, with its gap in the majority spin. The crystal's carriers and moments are those of holes in its anions' p bands. A functional without exact exchange spreads such holes too far, and so can a hybrid on the same symmetric structure. A real crystal would probably trap them, on single anions or in bonds between two, and not be a magnetic metal."]}}